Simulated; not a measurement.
{"formula": "Mn3Ir4Al", "space_group": "Pmmm", "property": "magnetocrystalline anisotropy and orbital moments", "method": {"name": "r²SCAN with spin–orbit coupling, in the projected form, by second variation, summed by tetrahedra", "program": "dft", "known_error": "On 20 ferromagnetic metals in our tests, given their measured structures and orders, it had the measured easy direction for 16 and the anisotropy constant within a factor of two for 10, but another order can reverse its sign. r²SCAN has no unique form for spins that can tilt. On 60 random magnets with small cells, in the DFT code but with smearing, older PAW data and coarser k-meshes, the spin–orbit part in its multicollinear form, which we trust less, differed from the projected form's by a median of 21%, and had the other sign for 6. In the projected form, second variation came within 10% of self-consistent runs for 56 of the 58 of those that had both."}, "notes": ["These values belong to the calculated collinear order, which may well not be the real one, and another order would have others.", "With so heavy an element, second variation can be a third off a self-consistent result.", "The anisotropy is for 0 K, and includes the dipolar energy. We haven't tested the orbital moments against measurements.", "The remaining notes are on the crystal's structure and ground state.", "r²SCAN can give a metal moments that are too large, or that the real one lacks, and can choose the wrong order.", "r²SCAN's large moments on Mn made several metals' volumes over 5% too large in our tests."], "caution": "The crystal's structure or ground state is in some doubt; see the notes after the results.", "structure": {"cell": {"a": 3.042, "b": 4.258, "c": 8.534}, "sites": [["Mn", "1a", 0, 0, 0], ["Mn", "2r", 0, 0.5, 0.2488], ["Ir", "1f", 0.5, 0.5, 0], ["Ir", "1h", 0.5, 0.5, 0.5], ["Ir", "2s", 0.5, 0, 0.2566], ["Al", "1c", 0, 0, 0.5]], "relaxed_in": "r²SCAN", "starting_structure": "a calculated one from the Alexandria database"}, "values": {"anisotropy_constant_MJ_per_m3": 4.61, "anisotropy_energy_meV_per_magnetic_atom": 1.1, "easy_axis": "c", "hard_axis": "b", "direction_is_clear_of_the_k_point_error": true, "orbital_moments_μB": {"spins along c": {"Mn1": 0.065, "Mn2": 0.069, "Ir1": -0.02, "Ir3": -0.016}, "spins along a": {"Mn1": 0.057, "Mn2": 0.067, "Ir1": -0.035, "Ir3": 0.013}}}, "ground_state": {"method": "r²SCAN", "program": "dft", "energy_above_hull_meV_per_atom": 41, "magnetic_order": "antiferromagnetic"}, "notes_on_the_results": {"notes": ["In the calculated order, spins are parallel out to 4.26 Å, and opposed in all of the Mn2–Mn2 pairs at 4.29 Å and in none at 5.23 Å. An element's sites are numbered as they come in the structure. The real crystal's pattern can be another.", "Spin–orbit coupling is added to the collinear state by second variation. In r²SCAN the spin moments within atomic spheres are Mn1 ±3.79, Mn2 ±3.65, Ir1 ±0.46, Ir3 ±0.35 μB. The magnetic atoms are taken to be those of Mn1 and Mn2.", "The easiest direction is c. Spins along a cost 1.06 meV per magnetic atom more, and along b, the hardest, 1.23. The barrier between the first two is K = 4.61 MJ/m³, to within about 0.27 from the k-points and how they are summed.", "In meV per magnetic atom, the energy along a less that along c is made of +1.38 from spin–orbit coupling in second variation with smearing, −0.12 from removing the smearing and −0.20 from the dipolar fields between the atoms (without a sample's shape). Half the change in each element's spin–orbit energy is Mn −0.18, Ir +1.56, Al +0.00. That splits what two elements cause together equally between them, and would add up to the first part if second order were exact.", "Orbital moments are means over a site's atoms, projected on orthogonalised (Löwdin) atomic orbitals, in second variation, and positive where parallel to the atom's spin.", "The dipolar part is summed over the spin density of the run without spin–orbit coupling. It leaves out each atom's field on itself, taking an atom to be all the points that lie nearest to it.", "In its projected form, r²SCAN sees the spin density only along the direction that is being tested, so a tilt of the spins away from that direction has no exchange field.", "The finest k-mesh has 1,600 points. The directions' energies are summed on it by tetrahedra, which have no smearing but converge more slowly with the k-mesh. The density, the spin and orbital moments and the elements' shares have a Gaussian smearing of 0.1 eV. The PAW data and the cutoff, of 627 eV, are the defaults of the DFT code.", "The remaining notes are on the crystal's structure and ground state.", "The crystal's relaxation moved far from the starting structure."]}, "run_times": {"this_property": ["r²SCAN single point (16 atoms, 200 k-points, spin-polarised): 30 s on 8 vCPUs (Intel Xeon).", "NumPy and SciPy, dipolar sum over the spin density: 8 s on 8 vCPUs (Intel Xeon).", "r²SCAN single point with force-theorem magnetic anisotropy, continued from the converged state (16 atoms, 200 k-points, 1,600-point k-mesh for the non-self-consistent bands, spin-polarised): 5.4 min on 8 vCPUs (Intel Xeon).", "Together these used 48 vCPU-minutes."]}}